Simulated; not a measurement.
{"formula": "NbWIrPt", "space_group": "Pmmm", "property": "orbital make-up of the electronic states", "method": {"name": "r²SCAN, with Löwdin's projections of the states", "program": "our DFT code", "known_error": "In our tests on 61 crystals, our DFT code and VASP agreed within 0.05 eV on a centre and 1 point on a share nine times in ten, but another choice of orbitals often changes a share by 10 to 60% of itself, and typically moves a centre by 0.1 eV, or by 0.3 for an early metal's d and 0.7 for a metal's p."}, "notes": ["Our DFT code projects the states on free atoms' orbitals, made orthogonal by Löwdin's method, and our own script averages over energy, so counts and shares are approximate.", "A shell's centre is the mean energy of the middle 80% of its filled states, over all its element's atoms, and its marks are the means around their 10% and 90% points. Its count includes its share of the bonds, so a formally empty shell has one too.", "Energies are from the Fermi level, and states are counted down to −12 eV, or −17 for Nb 4d and W 5d. A shell may have gaps between its marks, so its centre is a mean and needn't be a level. Weight in a distant band can pull a mark far out, and the centre too.", "Densities of states are of both spins, and are converged to about 5%, except beside narrow peaks and in dips. Those at the Fermi level are averaged over about 0.1 eV, so beside a steep edge they take in its tail.", "The rest of the states lies in shells that aren't named, such as most elements' outer s, or in no orbital, as between the atoms. Most metals' empty p shells aren't projected on, so their neighbours' counts and shares take in part of that weight.", "These states are calculated without spin–orbit coupling, which would split Ir 5d, Pt 5d and W 5d."], "structure": {"cell": {"a": 3.926, "b": 3.937, "c": 4.003}, "sites": [["Nb", "1a", 0, 0, 0], ["W", "1f", 0.5, 0.5, 0], ["Ir", "1g", 0, 0.5, 0.5], ["Pt", "1d", 0.5, 0, 0.5]], "relaxed_in": "r²SCAN", "starting_structure": "a calculated one from the Alexandria database"}, "values": {"filled_shells": {"Nb 4d": {"electrons_per_atom": 4.2, "centre_eV": -3.02, "lower_mark_eV": -6.2, "upper_mark_eV": -0.7}, "W 5d": {"electrons_per_atom": 4.9, "centre_eV": -2.86, "lower_mark_eV": -6.0, "upper_mark_eV": -0.6}, "Ir 5d": {"electrons_per_atom": 7.9, "centre_eV": -3.48, "lower_mark_eV": -5.9, "upper_mark_eV": -1.3}, "Pt 5d": {"electrons_per_atom": 8.7, "centre_eV": -4.47, "lower_mark_eV": -6.2, "upper_mark_eV": -1.9}}, "states_at_the_fermi_level_per_eV_per_atom": 0.44, "mean_states_per_eV_per_atom_in_ranges_from_the_fermi_level": {"−1.5 to 0 eV": 0.77, "−0.3 to 0 eV": 0.49, "0 to 0.3 eV": 0.4, "0 to 1.5 eV": 0.64}, "shares_at_the_fermi_level_percent": {"W 5d": 38, "Nb 4d": 26, "Ir 5d": 15, "Pt 5d": 11, "the rest": 11}, "states_at_the_fermi_level_per_eV_per_atom_of_its_element": {"Nb 4d": 0.46, "W 5d": 0.67, "Ir 5d": 0.26, "Pt 5d": 0.2}}, "ground_state": {"method": "r²SCAN", "program": "our DFT code", "energy_above_hull_meV_per_atom": 67, "magnetic_order": "none"}, "notes_on_the_results": {"notes": ["Within 1.5 eV of the Fermi level the density of states, per eV and atom and averaged over about 0.1 eV, is highest (1.17) at the lower end of that range. Within 1.5 eV of the Fermi level it is lowest (0.39) at +0.20 eV."]}, "run_times": {"this_property": ["Our DFT code, r²SCAN single point with density of states (4 atoms, 9×9×9 k-mesh, 4,624-point k-mesh for the density of states): 43 s on 4 vCPUs (AMD EPYC)."]}}